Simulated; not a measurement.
{"formula": "MoMn2GeN", "space_group": "P4/mbm", "property": "magnetic moments under pressure", "method": {"name": "r²SCAN, from cells of slightly less and more volume with the shape and atoms relaxed, at 0 K", "program": "dft", "known_error": "In our tests of r²SCAN on three strongly magnetic metals, the net moment's fall with pressure was within 12% of the measured one in two of them, but three times too small in YFe₂, and in 29 crystals whose d ln m/d ln V was 1 or more, another meta-GGA found no magnetic order in half, and typically differed by a factor of two in the rest."}, "notes": ["r²SCAN can give V, Cr or Mn moments that are too large, or that the real metal lacks, and may then make it far too soft. In one test, on ten metals in which a third or more of the atoms were of those elements and had at least 1 μB, three bulk moduli were 24 to 43% below the measured ones, and the rest within 18%.", "The remaining notes are on the crystal's structure and ground state.", "r²SCAN can give a metal moments that are too large, or that the real one lacks, and can choose the wrong order."], "structure": {"cell": {"a": 5.481, "c": 4.143}, "sites": [["Mo", "2a", 0, 0, 0], ["Mn", "4h", 0.2011, 0.7011, 0.5], ["Ge", "2d", 0, 0.5, 0], ["N", "2b", 0, 0, 0.5]], "relaxed_in": "r²SCAN", "starting_structure": "a calculated one, made by putting other elements into a structure from the Materials Project or the Crystallography Open Database and relaxing it with the learned potential PET-OMat"}, "values": {"log_moment_slope_with_log_volume": 1.3, "hydrostatic_bulk_modulus_GPa": 143}, "ground_state": {"method": "r²SCAN", "program": "dft", "energy_above_hull_meV_per_atom": 104, "magnetic_order": "antiferromagnetic"}, "notes_on_the_results": {"notes": ["With 2% less and more volume (steps of 0.02 in ln V), and the shape and atoms relaxed, in the same magnetic order, the pressure changes by +3.04 and −2.68 GPa, which is a bulk modulus of 143 GPa. Each 1% of volume changes a by 0.45% and c by 0.10%.", "The integral of the spin density's size, which is 1.40 μB per atom, changes by −2.64% when squeezed and by +2.58% when stretched, so d ln m/d ln V is 1.30."]}, "run_times": {"this_property": ["r²SCAN relaxation in a fixed cell, 5 runs (20 atoms, 384 k-points, spin-polarised): from 28 s (1 step) to 2.1 min (3 steps) on 16 vCPUs (AMD EPYC), summing to 5.4 min."]}}